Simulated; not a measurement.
{"formula": "Cs2RuO3", "space_group": "P-62c", "property": "altermagnetism and spin splitting", "method": {"name": "r²SCAN+rVV10", "program": "dft", "known_error": "Its classing of a given order agreed with a second analysis for all 137 antiferromagnets in our tests, and r²SCAN overstated the largest splitting by 40% in the one metal that we set against photoemission (Yang et al., arXiv:2405.12575)."}, "notes": ["These values belong to the calculated collinear order, which may well not be the real one, and another order would have others.", "In the calculated order, spins are opposed in all of the Ru–Ru pairs at 5.60 Å and in none at 6.79 Å. The real crystal's pattern can be another.", "The splittings leave out spin–orbit coupling, and are between each band and the same band of the other spin at its k-point. A mean splitting is over a mesh of 251 k-points that is skewed to keep off the planes where symmetry allows no splitting. Bands are paired in order of energy, which understates a splitting where they cross.", "The remaining notes are on the crystal's structure and ground state.", "Without a U, the gap in r²SCAN+rVV10 of a compound with moments on an open d shell can be several times too narrow.", "r²SCAN+rVV10 can choose the wrong magnetic order, or give one to a crystal that really has none."], "caution": "The crystal's structure or ground state is in some doubt; see the notes after the results.", "values": {"is_altermagnet": true, "largest_spin_moment_within_a_sphere_μB": 0.87, "wave_type": "i", "mean_splitting_in_the_top_1_eV_of_filled_states_eV": 0.0, "mean_splitting_in_the_bottom_1_eV_of_empty_states_eV": 0.0, "largest_splitting_in_those_filled_states_eV": 0.002, "is_clearly_below_other_sorts_of_order": false, "best_other_order_less_best_altermagnet_meV_per_magnetic_atom": 0.1}, "structure": {"cell": {"a": 6.787, "c": 8.014}, "sites": [["Cs", "2a", 0, 0, 0], ["Cs", "2c", "1/3", "2/3", 0.25], ["Ru", "2d", "2/3", "1/3", 0.25], ["O", "6h", 0.3719, 0.1347, 0.25]], "relaxed_in": "r²SCAN+rVV10", "starting_structure": "a calculated one, made by putting other elements into a structure from the Materials Project or the Crystallography Open Database and relaxing it with the learned potential PET-OMat"}, "ground_state": {"method": "r²SCAN+rVV10", "program": "dft", "energy_above_hull_meV_per_atom": 25, "magnetic_order": "antiferromagnetic"}, "notes_on_the_results": {"notes": ["It is an altermagnet, of i-wave type. No translation or inversion takes one spin's atoms to the other's, but a twofold rotation does. So the two spins' bands are split, with a sign that changes across six surfaces through Γ. Of the orders that were searched, the best that isn't an altermagnet lies within 0.5 meV per Ru of it, which is too close to rank. That compares the best order of each sort on the structure and k-points of the search's rougher runs, and so leaves out what each gains by relaxing. An order that alternates from cell to cell is no altermagnet. For each of the 3 distinct ways to double the cell, the one that is most like this order was also run, with no atom moved from this order's own relaxed structure. The lowest of those, which alternates across the (001) planes, lies within 0.5 meV per Ru of it, which is too close to rank. The energy that is given for the best other order counts the lowest of the doubled cells too.", "The remaining notes are on the crystal's structure and ground state.", "The ground state leaves out spin–orbit coupling, which is strong on Ru, and can change or remove the moments, and with them the order and any gap."]}, "run_times": {"this_property": ["r²SCAN+rVV10 single point with band energies (12 atoms, 180 k-points, bands at 125 k-points, spin-polarised): 15 s on 16 vCPUs (AMD EPYC).", "r²SCAN+rVV10 single point, 4 runs (spin-polarised): from 6 s (12 atoms, 144 k-points) to 72 s (24 atoms, 72 k-points) on 16 vCPUs, summing to 1.7 min.", "Together these used 31 vCPU-minutes."]}}